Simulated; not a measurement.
{"subject": "Diffusion of In along the Σ5 (310)[001] symmetric tilt boundary of Ir (fcc)", "series": ["Solutes and the host's own atoms diffusing along the Σ5 (310)[001] symmetric tilt boundary of Ir (fcc), in which the moving element changes", "Diffusion of In along grain boundaries of Ir (fcc), in which the boundary changes", "Diffusion of In along the Σ5 (310)[001] symmetric tilt boundary of metals, in which the host changes"], "method": "Plane-wave PAW r²SCAN, at a cutoff of 570 eV, with no spin–orbit coupling, zero-point energy, tunnelling or entropy. The periodic cell has 176 sites and one defect, 9.8 Å from its images. Its size is fixed, as are the atoms at its second boundary, 13.8 Å away. The perfect crystal's cell has 108 sites, and meshes that are about as dense. A learned potential proposed the defect's forms and the hops between them, some of several atoms at once, within about 4.5 Å of the boundary. An optimiser of ours then relaxed on r²SCAN's forces the forms that might be lowest, and the forms and saddles of the lowest routes, aiming at 0.03 eV/Å, on 4 k-points and with a Gaussian smearing of 0.25 eV. Those runs had no spin. It passed by those of the host's hops that the potential, corrected by the case's DFT results, put about 0.3 eV or more under their route's top. Hops in which atoms pass from site to site in a ring round the cell were left out. Each relaxed hop was traced from end to end, in steps that move no atom by more than about 1 Å, so a short one may have no points but its ends and its top. No frequencies were calculated. Each energy is a single point on 23 k-points, with a search for lower electronic states, extrapolated from a smearing of 0.15 eV. There the program solves a few k-points and interpolates to the rest, and the search's trials take a coarser mesh. The other methods are such single points on r²SCAN's deciding structures, on 23 k-points, scaled to their own volume of Ir: PBEsol (330 eV, lengths × 0.9959) and RPBE (330 eV, lengths × 1.011). Lengths, charges and moments are r²SCAN's. A route is a chain of hops that carries In on without end, at least partly along the named direction, and its migration barrier is its highest point over that defect's lowest form. A guest and its vacancy or extra atom travel together, within about half the cell's width, so routes on which they part are left out. Each activation energy counts from the lowest state in its own cell, so where the boundary binds the mover it can have a higher one than the crystal and still carry more. An activation energy adds the cost of forming that defect from the lowest state of In in the same cell, with the host's atoms taken from or given to the perfect crystal.", "known_errors": "In random cases without a gap, a second search, twice as hard and on another potential, changed the easiest direction's value by 0.03 eV on average (2% of the mean value), and by over 0.1 eV in 4 of 32, and the other direction's by 0.02 eV on average (1% of the mean value), and by over 0.1 eV in 3 of 32. In tests, mostly of metals' grain boundaries, a new search in a cell of about twice the area changed the easiest direction's value by 0.15 eV on average (8% of the mean value), and by over 0.1 eV in 7 of 12, and the other direction's by 0.13 eV on average (6% of the mean value), and by over 0.1 eV in 3 of 11. One ordered boundary or interface at 0 K isn't a real one, which is more disordered and has many routes.", "lab_check": "This sort missed its lab check, of activation energies in metals. Differences between guests in one metal were off by 0.41 eV, or 148% of their measured size. Differences between metals' self-diffusion were off by 0.50 eV, or 54% of their measured size. Most guests' measurements are of the triple product, which includes segregation, and were compared with the route's top over the guest in the perfect crystal. The median of three of our higher-energy boundaries stood for a polycrystal. Each was taken in its easiest direction, though a real polycrystal needs the harder ones too.", "clean_boundary": {"method": "r²SCAN", "crystal": "fcc", "sigma": 5, "disorientation_deg": 36.87, "energy_J_m2": 1.66, "excess_volume_A": 0.41, "work_of_separation_J_m2": 5.01, "roomiest_hole_radius_A": 2.13, "roomiest_hole_radius_in_the_bulk_A": 1.92, "repeat_in_coincidence_cells": 1, "found_by": "A search of 1,660 trials on interatomic potentials, ranked by the learned PET-MAD, varied the grains' slide, the boundary's number of atoms and its repeat, at the crystal's composition. r²SCAN relaxed the lowest candidates, and this is the lowest of those that ended soundly, or the simplest that ties with it."}, "in_the_perfect_crystal": [{"defect": "In on a site", "searched": {"PET-MAD": {"starts": 5, "forms": 1}, "r²SCAN": {"forms": 1}}, "forms": [{"form": "A", "In": {"neighbours_A": {"Ir": [2.77, 2.77, 2.77, 2.77, 2.77, 2.77, 2.77, 2.77, 2.77, 2.77, 2.77, 2.77]}, "next_atom_beyond_those_A": 3.83, "Voronoi_volume_A3": 15.0, "from_the_nearest_Ir_site_A": 0.0, "Bader_charge_e": 1.04}, "over_the_lowest_form_eV": {"r²SCAN": 0.0}}], "lowest_form_over_the_lowest_state_of_In_here_eV": {"r²SCAN": 0.0, "PBEsol": 0.0, "RPBE": 0.0}}, {"defect": "In in place of Ir, with one Ir vacancy", "searched": {"PET-MAD": {"starts": 20, "forms": 4, "paths": 8}, "r²SCAN": {"forms": 2, "paths": 2}}, "forms": [{"form": "A", "In": {"neighbours_A": {"Ir": [2.7, 2.7, 2.7, 2.7, 2.76, 2.76, 2.85, 2.85, 2.85, 2.85, 2.93]}, "next_atom_beyond_those_A": 3.66, "Voronoi_volume_A3": 16.6, "from_the_nearest_Ir_site_A": 0.2, "Bader_charge_e": 1.0}, "emptiest_Ir_site_before_it_was_emptied": {"neighbours_A": {"Ir": [2.72, 2.72, 2.72, 2.72, 2.72, 2.72, 2.72, 2.72, 2.72, 2.72, 2.72, 2.72]}, "next_atom_beyond_those_A": 3.84, "Voronoi_volume_A3": 14.2}, "nearest_atom_to_that_site_now_A": 2.52, "In_to_that_A": 2.52, "over_the_lowest_form_eV": {"r²SCAN": 0.0}}, {"form": "B", "In": {"neighbours_A": {"Ir": [2.76, 2.76, 2.76, 2.76, 2.76, 2.77, 2.77, 2.77, 2.77, 2.78, 2.78, 2.79]}, "next_atom_beyond_those_A": 3.83, "Voronoi_volume_A3": 15.0, "from_the_nearest_Ir_site_A": 0.01, "Bader_charge_e": 1.03}, "emptiest_Ir_site_before_it_was_emptied": {"neighbours_A": {"Ir": [2.72, 2.72, 2.72, 2.72, 2.72, 2.72, 2.72, 2.72, 2.72, 2.72, 2.72, 2.72]}, "next_atom_beyond_those_A": 3.84, "Voronoi_volume_A3": 14.2}, "nearest_atom_to_that_site_now_A": 2.64, "In_to_that_A": 4.7, "over_the_lowest_form_eV": {"r²SCAN": 0.36}}], "lowest_form_over_the_lowest_state_of_In_here_eV": {"r²SCAN": 1.32, "PBEsol": 1.52, "RPBE": 1.21}, "main_hops": [{"hop": 1, "between_forms": ["A", "A"], "atoms_that_move_A": [["In", 2.31]], "In_at_the_top": {"neighbours_A": {"Ir": [2.52, 2.52, 2.52, 2.52]}, "next_atom_beyond_those_A": 3.02, "Voronoi_volume_A3": 18.5, "Bader_charge_e": 0.99}, "top_over_its_two_ends_eV": {"r²SCAN": [0.8, 0.8]}, "top_over_the_lowest_form_eV": {"r²SCAN": 0.8}}, {"hop": 2, "between_forms": ["A", "B"], "atoms_that_move_A": [["Ir", 2.6]], "Ir_at_the_top": {"neighbours_A": {"Ir": [2.49, 2.49, 2.49, 2.5]}, "next_atom_beyond_those_A": 2.9, "Voronoi_volume_A3": 17.8, "Bader_charge_e": 0.06}, "top_over_its_two_ends_eV": {"r²SCAN": [2.62, 2.27]}, "top_over_the_lowest_form_eV": {"r²SCAN": 2.62}}], "lowest_route_in_any_direction": {"hops_in_a_repeat": 7, "repeat_A": 2.72, "highest_hop": 2, "migration_barrier_eV": {"r²SCAN": 2.62, "PBEsol": 2.76, "RPBE": 2.46}}}, {"defect": "In as an interstitial, or on a site beside an interstitial Ir atom", "not_calculated": "The learned potential put this defect's forms, and any routes that it found, over 1 eV above another's."}], "at_the_boundary": [{"defect": "In on a site", "searched": {"PET-MAD": {"starts": 23, "forms": 7}, "r²SCAN": {"forms": 1}}, "forms": [{"form": "A", "In": {"height_A": 0.78, "neighbours_A": {"Ir": [2.75, 2.75, 2.78, 2.78, 2.91, 2.91, 2.91, 2.94, 2.94, 3.04, 3.16, 3.41, 3.41]}, "next_atom_beyond_those_A": 3.48, "Voronoi_volume_A3": 17.9, "from_the_nearest_Ir_site_A": 0.32, "Bader_charge_e": 1.03}, "over_the_lowest_form_eV": {"r²SCAN": 0.0}}], "lowest_form_over_the_lowest_state_of_In_here_eV": {"r²SCAN": 0.0, "PBEsol": 0.0, "RPBE": 0.0}}, {"defect": "In in place of Ir, with one Ir vacancy", "searched": {"PET-MAD": {"starts": 169, "forms": 155, "paths": 441}, "r²SCAN": {"forms": 16, "paths": 8, "further_tops_looked_at": 2}}, "forms": [{"form": "A", "In": {"height_A": 0.76, "neighbours_A": {"Ir": [2.75, 2.75, 2.77, 2.79, 2.9, 2.93, 2.94, 2.96, 3.0, 3.09, 3.13, 3.36, 3.37, 3.43]}, "next_atom_beyond_those_A": 3.7, "Voronoi_volume_A3": 18.1, "from_the_nearest_Ir_site_A": 0.35, "Bader_charge_e": 1.03}, "emptiest_Ir_site_before_it_was_emptied": {"height_A": 4.19, "neighbours_A": {"Ir": [2.68, 2.7, 2.7, 2.7, 2.7, 2.7, 2.71, 2.72, 2.72, 2.73, 2.75, 2.75]}, "next_atom_beyond_those_A": 3.76, "Voronoi_volume_A3": 14.1}, "nearest_atom_to_that_site_now_A": 2.56, "In_to_that_A": 5.04, "over_the_lowest_form_eV": {"r²SCAN": 0.0}}, {"form": "B", "In": {"height_A": 0.0, "neighbours_A": {"Ir": [2.73, 2.73, 2.79, 2.85, 2.85, 3.04, 3.05, 3.1, 3.13, 3.38]}, "next_atom_beyond_those_A": 3.49, "Voronoi_volume_A3": 20.2, "from_the_nearest_Ir_site_A": 0.64, "Bader_charge_e": 0.9}, "emptiest_Ir_site_before_it_was_emptied": {"height_A": 1.81, "neighbours_A": {"Ir": [2.5, 2.64, 2.65, 2.65, 2.67, 2.68, 2.71, 2.71, 2.74, 2.74]}, "next_atom_beyond_those_A": 3.69, "Voronoi_volume_A3": 14.9}, "nearest_atom_to_that_site_now_A": 1.86, "In_to_that_A": 1.86, "over_the_lowest_form_eV": {"r²SCAN": 0.03}}, {"form": "C", "In": {"height_A": 0.78, "neighbours_A": {"Ir": [2.75, 2.75, 2.77, 2.78, 2.9, 2.91, 2.94, 2.94, 2.97, 3.03, 3.15, 3.4, 3.4]}, "next_atom_beyond_those_A": 3.48, "Voronoi_volume_A3": 17.9, "from_the_nearest_Ir_site_A": 0.32, "Bader_charge_e": 1.03}, "emptiest_Ir_site_before_it_was_emptied": {"height_A": 4.19, "neighbours_A": {"Ir": [2.68, 2.7, 2.7, 2.7, 2.7, 2.7, 2.71, 2.72, 2.72, 2.73, 2.75, 2.75]}, "next_atom_beyond_those_A": 3.76, "Voronoi_volume_A3": 14.1}, "nearest_atom_to_that_site_now_A": 2.58, "In_to_that_A": 4.9, "over_the_lowest_form_eV": {"r²SCAN": 0.08}}, {"form": "D", "In": {"height_A": 0.56, "neighbours_A": {"Ir": [2.69, 2.74, 2.75, 2.85, 2.87, 3.04, 3.04, 3.06, 3.08, 3.27, 3.34]}, "next_atom_beyond_those_A": 3.43, "Voronoi_volume_A3": 19.7, "from_the_nearest_Ir_site_A": 0.82, "Bader_charge_e": 0.99}, "emptiest_Ir_site_before_it_was_emptied": {"height_A": 0.59, "neighbours_A": {"Ir": [2.5, 2.63, 2.63, 2.64, 2.66, 2.77, 2.77, 2.78, 2.78]}, "next_atom_beyond_those_A": 3.26, "Voronoi_volume_A3": 15.4}, "nearest_atom_to_that_site_now_A": 2.12, "In_to_that_A": 2.12, "over_the_lowest_form_eV": {"r²SCAN": 0.31}}, {"form": "E", "In": {"height_A": 0.76, "neighbours_A": {"Ir": [2.73, 2.74, 2.79, 2.79, 2.9, 2.9, 2.93, 2.95, 2.95, 3.03, 3.15, 3.4, 3.4, 3.5]}, "next_atom_beyond_those_A": 3.86, "Voronoi_volume_A3": 18.1, "from_the_nearest_Ir_site_A": 0.34, "Bader_charge_e": 1.02}, "emptiest_Ir_site_before_it_was_emptied": {"height_A": 1.09, "neighbours_A": {"Ir": [2.72, 2.72, 2.72, 2.74, 2.74, 2.74, 2.77, 2.77, 2.78, 2.78]}, "next_atom_beyond_those_A": 3.46, "Voronoi_volume_A3": 16.6}, "nearest_atom_to_that_site_now_A": 2.68, "In_to_that_A": 3.61, "over_the_lowest_form_eV": {"r²SCAN": 0.31}}, {"form": "F", "In": {"height_A": 0.72, "neighbours_A": {"Ir": [2.74, 2.74, 2.76, 2.76, 2.86, 2.96, 2.96, 2.97, 2.97, 3.1, 3.11, 3.36, 3.36]}, "next_atom_beyond_those_A": 3.69, "Voronoi_volume_A3": 18.2, "from_the_nearest_Ir_site_A": 0.39, "Bader_charge_e": 1.01}, "emptiest_Ir_site_before_it_was_emptied": {"height_A": 1.09, "neighbours_A": {"Ir": [2.72, 2.72, 2.72, 2.74, 2.74, 2.74, 2.77, 2.77, 2.78, 2.78]}, "next_atom_beyond_those_A": 3.46, "Voronoi_volume_A3": 16.6}, "nearest_atom_to_that_site_now_A": 2.67, "In_to_that_A": 3.42, "over_the_lowest_form_eV": {"r²SCAN": 0.33}}, {"form": "G", "In": {"height_A": 0.59, "neighbours_A": {"Ir": [2.54, 2.65, 2.69, 2.81, 2.81, 2.81, 2.87, 3.02, 3.19]}, "next_atom_beyond_those_A": 3.38, "Voronoi_volume_A3": 19.1, "from_the_nearest_Ir_site_A": 0.22, "Bader_charge_e": 0.87}, "emptiest_Ir_site_before_it_was_emptied": {"height_A": 1.09, "neighbours_A": {"Ir": [2.72, 2.72, 2.72, 2.74, 2.74, 2.74, 2.77, 2.77, 2.78, 2.78]}, "next_atom_beyond_those_A": 3.46, "Voronoi_volume_A3": 16.6}, "nearest_atom_to_that_site_now_A": 2.56, "In_to_that_A": 2.56, "over_the_lowest_form_eV": {"r²SCAN": 0.49}}, {"form": "H", "In": {"height_A": 0.56, "neighbours_A": {"Ir": [2.54, 2.71, 2.71, 2.71, 2.78, 2.84, 2.84, 2.88, 2.88, 3.2, 3.27]}, "next_atom_beyond_those_A": 3.75, "Voronoi_volume_A3": 16.7, "from_the_nearest_Ir_site_A": 0.05, "Bader_charge_e": 0.86}, "emptiest_Ir_site_before_it_was_emptied": {"height_A": 1.81, "neighbours_A": {"Ir": [2.5, 2.64, 2.65, 2.65, 2.67, 2.68, 2.71, 2.71, 2.74, 2.74]}, "next_atom_beyond_those_A": 3.69, "Voronoi_volume_A3": 14.9}, "nearest_atom_to_that_site_now_A": 2.3, "In_to_that_A": 3.98, "over_the_lowest_form_eV": {"r²SCAN": 1.11}}], "lowest_form_over_the_lowest_state_of_In_here_eV": {"r²SCAN": 1.21, "PBEsol": 1.33, "RPBE": 1.1}, "main_hops": [{"hop": 1, "between_forms": ["D", "G"], "atoms_that_move_A": [["In", 1.91]], "In_at_the_top": {"height_A": 0.58, "neighbours_A": {"Ir": [2.54, 2.59, 2.63, 2.79, 2.84, 2.97]}, "next_atom_beyond_those_A": 3.23, "Voronoi_volume_A3": 20.2, "Bader_charge_e": 0.91}, "top_over_its_two_ends_eV": {"r²SCAN": [0.3, 0.11]}, "top_over_the_lowest_form_eV": {"r²SCAN": 0.6}}, {"hop": 2, "between_forms": ["E", "F"], "atoms_that_move_A": [["In", 3.32]], "In_at_the_top": {"height_A": 0.44, "neighbours_A": {"Ir": [2.5, 2.5, 2.58, 2.58, 2.88, 3.02, 3.07]}, "next_atom_beyond_those_A": 3.55, "Voronoi_volume_A3": 20.7, "Bader_charge_e": 0.95}, "top_over_its_two_ends_eV": {"r²SCAN": [1.5, 1.48]}, "top_over_the_lowest_form_eV": {"r²SCAN": 1.81}}, {"hop": 3, "between_forms": ["G", "H"], "atoms_that_move_A": [["Ir", 2.67]], "Ir_at_the_top": {"height_A": 1.35, "neighbours_A": {"Ir": [2.39, 2.51, 2.55, 2.72, 2.77, 2.82, 2.83]}, "next_atom_beyond_those_A": 3.32, "Voronoi_volume_A3": 18.2, "Bader_charge_e": 0.01}, "top_over_its_two_ends_eV": {"r²SCAN": [1.39, 0.78]}, "top_over_the_lowest_form_eV": {"r²SCAN": 1.89}}], "lowest_route_along_[001]": {"hops_in_a_repeat": 6, "repeat_A": {"[001]": 3.85, "[1-30]": 0.0}, "highest_hop": 3, "migration_barrier_eV": {"r²SCAN": 1.89, "PBEsol": 2.03, "RPBE": 1.76}}, "lowest_route_along_[1-30]": {"hops_in_a_repeat": 10, "repeat_A": {"[001]": 0.0, "[1-30]": 6.08}, "highest_hop": 2, "migration_barrier_eV": {"r²SCAN": 1.81, "PBEsol": 2.08, "RPBE": 1.69}}}, {"defect": "In as an interstitial, or on a site beside an interstitial Ir atom", "searched": {"PET-MAD": {"starts": 140, "forms": 84, "paths": 1363}, "r²SCAN": {"forms": 14, "paths": 11, "further_tops_looked_at": 16}}, "forms": [{"form": "A", "In": {"height_A": 2.54, "neighbours_A": {"Ir": [2.77, 2.78, 2.79, 2.83, 2.83, 2.87, 2.87, 3.01, 3.05, 3.05, 3.13, 3.25, 3.25]}, "next_atom_beyond_those_A": 3.71, "Voronoi_volume_A3": 17.9, "from_the_nearest_Ir_site_A": 0.44, "Bader_charge_e": 1.06}, "Ir_atom_farthest_off_a_site": {"height_A": 1.13, "neighbours_A": {"Ir": [2.47, 2.53, 2.61, 2.62, 2.62, 2.72, 2.78, 2.79, 3.09], "In": [2.83]}, "next_atom_beyond_those_A": 3.39, "Voronoi_volume_A3": 15.2, "from_the_nearest_Ir_site_A": 1.56}, "In_to_that_A": 2.83, "host_atoms_well_off_their_sites": 4, "over_the_lowest_form_eV": {"r²SCAN": 0.0}}, {"form": "B", "In": {"height_A": 1.31, "neighbours_A": {"Ir": [2.55, 2.55, 2.64, 2.65, 2.73, 2.75, 2.9, 2.97, 3.05]}, "next_atom_beyond_those_A": 3.28, "Voronoi_volume_A3": 16.8, "from_the_nearest_Ir_site_A": 1.4, "Bader_charge_e": 0.93}, "Ir_atom_farthest_off_a_site": {"height_A": 1.11, "neighbours_A": {"Ir": [2.49, 2.55, 2.57, 2.59, 2.59, 2.71, 2.84, 3.02], "In": [2.73]}, "next_atom_beyond_those_A": 3.21, "Voronoi_volume_A3": 15.4, "from_the_nearest_Ir_site_A": 1.64}, "In_to_that_A": 2.73, "host_atoms_well_off_their_sites": 3, "over_the_lowest_form_eV": {"r²SCAN": 0.65}}, {"form": "C", "In": {"height_A": 0.18, "neighbours_A": {"Ir": [2.6, 2.6, 2.65, 2.82, 2.83, 2.84, 2.84, 2.92, 2.92, 3.04]}, "next_atom_beyond_those_A": 3.39, "Voronoi_volume_A3": 17.2, "from_the_nearest_Ir_site_A": 1.12, "Bader_charge_e": 1.0}, "Ir_atom_farthest_off_a_site": {"height_A": 0.62, "neighbours_A": {"Ir": [2.36, 2.47, 2.47, 2.52, 2.64, 2.64], "In": [2.65]}, "next_atom_beyond_those_A": 2.92, "Voronoi_volume_A3": 13.9, "from_the_nearest_Ir_site_A": 2.02}, "In_to_that_A": 2.65, "host_atoms_well_off_their_sites": 2, "over_the_lowest_form_eV": {"r²SCAN": 1.1}}, {"form": "D", "In": {"height_A": 0.94, "neighbours_A": {"Ir": [2.48, 2.48, 2.53, 2.63, 2.64, 2.69, 2.71, 2.72]}, "next_atom_beyond_those_A": 3.36, "Voronoi_volume_A3": 15.2, "from_the_nearest_Ir_site_A": 1.45, "Bader_charge_e": 0.89}, "Ir_atom_farthest_off_a_site": {"height_A": 0.17, "neighbours_A": {"In": [2.53], "Ir": [2.54, 2.54, 2.57, 2.6, 2.6, 2.63, 2.85, 2.85, 2.9]}, "next_atom_beyond_those_A": 3.56, "Voronoi_volume_A3": 14.6, "from_the_nearest_Ir_site_A": 1.51}, "In_to_that_A": 2.53, "host_atoms_well_off_their_sites": 1, "over_the_lowest_form_eV": {"r²SCAN": 1.13}}, {"form": "E", "In": {"height_A": 1.63, "neighbours_A": {"Ir": [2.56, 2.57, 2.6, 2.63, 2.68, 2.7, 2.84, 2.88, 2.89]}, "next_atom_beyond_those_A": 3.19, "Voronoi_volume_A3": 15.7, "from_the_nearest_Ir_site_A": 0.45, "Bader_charge_e": 0.97}, "Ir_atom_farthest_off_a_site": {"height_A": 0.31, "neighbours_A": {"Ir": [2.43, 2.54, 2.55, 2.57, 2.57, 2.62, 2.67, 2.78, 2.89, 2.9]}, "next_atom_beyond_those_A": 3.4, "Voronoi_volume_A3": 14.2, "from_the_nearest_Ir_site_A": 1.72}, "In_to_that_A": 4.25, "host_atoms_well_off_their_sites": 3, "over_the_lowest_form_eV": {"r²SCAN": 1.33}}], "lowest_form_over_the_lowest_state_of_In_here_eV": {"r²SCAN": 1.43, "PBEsol": 1.52, "RPBE": 1.32}, "main_hops": [{"hop": 1, "between_forms": ["B", "E"], "atoms_that_move_A": [["Ir", 1.4], ["Ir", 1.29], ["In", 1.13], ["Ir", 0.83]], "In_at_the_top": {"height_A": 1.62, "neighbours_A": {"Ir": [2.55, 2.56, 2.6, 2.63, 2.67, 2.7, 2.85, 2.9, 2.93]}, "next_atom_beyond_those_A": 3.2, "Voronoi_volume_A3": 15.7, "Bader_charge_e": 0.96}, "top_over_its_two_ends_eV": {"r²SCAN": [0.94, 0.27]}, "top_over_the_lowest_form_eV": {"r²SCAN": 1.59}}, {"hop": 2, "between_forms": ["D", "C"], "atoms_that_move_A": [["Ir", 1.98], ["In", 1.47]], "In_at_the_top": {"height_A": 0.21, "neighbours_A": {"Ir": [2.54, 2.58, 2.58, 2.66, 2.67, 2.73, 2.74, 2.93, 2.97, 2.97]}, "next_atom_beyond_those_A": 3.44, "Voronoi_volume_A3": 15.7, "Bader_charge_e": 0.93}, "top_over_its_two_ends_eV": {"r²SCAN": [0.53, 0.56]}, "top_over_the_lowest_form_eV": {"r²SCAN": 1.66}}], "lowest_route_along_[001]": {"hops_in_a_repeat": 8, "repeat_A": {"[001]": 3.85, "[1-30]": 0.0}, "highest_hop": 1, "migration_barrier_eV": {"r²SCAN": 1.59, "PBEsol": 1.55, "RPBE": 1.51}}, "lowest_route_along_[1-30]": {"hops_in_a_repeat": 14, "repeat_A": {"[001]": 0.0, "[1-30]": 6.08}, "highest_hop": 2, "migration_barrier_eV": {"r²SCAN": 1.66, "PBEsol": 1.69, "RPBE": 1.59}}}], "result": {"in the perfect crystal": {"carried_in_r²SCAN_by": "In in place of Ir, with one Ir vacancy", "activation_energy_eV": {"r²SCAN": 3.94, "PBEsol": 4.28, "RPBE": 3.67}}, "along [001]": {"carried_in_r²SCAN_by": "In as an interstitial, or on a site beside an interstitial Ir atom", "activation_energy_eV": {"r²SCAN": 3.02, "PBEsol": 3.07, "RPBE": 2.82}}, "along [1-30]": {"carried_in_r²SCAN_by": "In in place of Ir, with one Ir vacancy", "activation_energy_eV": {"r²SCAN": 3.02, "PBEsol": 3.21, "RPBE": 2.8}}, "segregation_energy_eV_negative_if_bound": {"r²SCAN": -1.15, "PBEsol": -1.24, "RPBE": -1.17}, "easiest_top_over_the_lowest_state_in_the_perfect_crystal_eV": {"r²SCAN": 1.87, "PBEsol": 1.83, "RPBE": 1.63}, "easiest_direction_less_the_perfect_crystal_eV": {"r²SCAN": -0.92, "PBEsol": -1.21, "RPBE": -0.88}, "agreement": "The methods agree on the sign. In r²SCAN, PBEsol and RPBE the activation energy is lower along the boundary. They span 0.33 eV, or 27% of the largest.", "with_the_segregation_energy_counted": {"about": "That difference plus the segregation energy is the change in the activation energy of the flux of In, while it's dilute and in equilibrium with the perfect crystal. A strongly bound one soon fills its sites, and then gains less.", "easiest_direction_less_the_perfect_crystal_eV": {"r²SCAN": -2.07, "PBEsol": -2.44, "RPBE": -2.04}, "agreement": "The methods agree on the sign. In r²SCAN, PBEsol and RPBE that flux has a lower activation energy along the boundary. They span 0.40 eV, or 16% of the largest."}, "log10_rates": {"about": "The common logarithm of (kT/h) exp(−E/kT), per second, with that activation energy as E. The prefactor is assumed, and entropies and correlation are left out, so it may be off by a few powers of ten.", "at_100_C": {"easiest direction": {"r²SCAN": -27.9, "PBEsol": -28.6, "RPBE": -24.9, "spread": 3.7}, "perfect crystal": {"r²SCAN": -40.3, "PBEsol": -44.9, "RPBE": -36.7, "spread": 8.2}}, "at_400_C": {"easiest direction": {"r²SCAN": -9.5, "PBEsol": -9.8, "RPBE": -7.8, "spread": 2.0}, "perfect crystal": {"r²SCAN": -16.4, "PBEsol": -18.9, "RPBE": -14.3, "spread": 4.6}}}}, "structures": {"of": "In in place of Ir, with one Ir vacancy, at the boundary, relaxed in r²SCAN", "cell_A": [[7.69, 6.0794, 0.0], [-7.69, 6.0794, 0.0], [0.0, 0.0, 27.5599]], "boundary_at_z_A": 13.78, "symbols": "Ir Ir Ir Ir Ir Ir Ir Ir Ir Ir Ir Ir Ir Ir Ir Ir Ir Ir Ir Ir Ir Ir Ir Ir Ir Ir Ir Ir Ir Ir Ir Ir Ir Ir Ir Ir Ir Ir Ir Ir Ir Ir Ir Ir Ir Ir Ir Ir Ir Ir Ir Ir Ir Ir Ir Ir Ir Ir Ir Ir Ir Ir Ir Ir Ir Ir Ir Ir Ir Ir Ir Ir Ir Ir Ir Ir Ir Ir Ir Ir Ir Ir Ir Ir Ir Ir Ir Ir Ir Ir Ir Ir Ir Ir Ir Ir Ir Ir Ir Ir Ir Ir Ir Ir Ir Ir Ir Ir Ir Ir Ir Ir Ir Ir Ir Ir Ir Ir Ir Ir Ir Ir Ir Ir Ir Ir Ir Ir Ir Ir Ir Ir Ir Ir Ir Ir Ir Ir Ir Ir Ir Ir Ir Ir Ir Ir Ir Ir Ir Ir Ir Ir Ir Ir Ir Ir Ir Ir Ir Ir Ir Ir Ir Ir Ir Ir Ir Ir Ir Ir Ir Ir Ir Ir In", "lowest_form_A": [[-0.96, 8.61, 0.59], [-2.88, 6.67, 1.09], [-0.96, 10.94, 1.81], [-0.96, 7.9, 25.75], [-2.88, 9.71, 26.47], [-0.96, 11.64, 26.97], [2.88, 2.53, 0.59], [0.96, 0.59, 1.09], [2.88, 4.87, 1.81], [2.88, 1.83, 25.75], [0.96, 3.63, 26.47], [2.88, 5.57, 26.97], [2.88, 8.61, 0.59], [0.96, 6.67, 1.09], [2.88, 10.94, 1.81], [2.88, 7.9, 25.75], [0.96, 9.71, 26.47], [2.88, 11.64, 26.97], [6.73, 8.61, 0.59], [4.81, 6.67, 1.09], [6.73, 10.94, 1.81], [6.73, 7.9, 25.75], [4.81, 9.71, 26.47], [6.73, 11.64, 26.97], [-2.88, 9.09, 2.31], [-0.96, 7.3, 2.91], [-2.89, 11.52, 3.54], [-0.96, 9.7, 4.19], [-2.88, 7.89, 4.76], [-0.97, 12.13, 5.37], [-2.89, 10.32, 6.0], [-0.97, 8.47, 6.6], [-2.88, 6.68, 7.18], [-0.99, 10.91, 7.81], [-2.88, 9.12, 8.43], [-0.96, 7.26, 9.03], [-0.99, 9.74, 10.23], [-2.89, 7.87, 10.84], [-0.96, 6.0, 11.4], [-2.92, 10.36, 11.85], [-2.94, 6.47, 13.17], [-2.97, 9.77, 14.31], [-0.96, 11.61, 14.87], [-2.89, 7.34, 15.55], [-0.97, 9.19, 16.05], [-2.88, 10.97, 16.7], [-0.96, 6.75, 17.3], [-2.88, 8.56, 17.94], [-0.96, 10.37, 18.53], [-2.88, 6.12, 19.13], [-0.96, 7.93, 19.75], [-2.88, 9.77, 20.38], [-0.96, 11.56, 20.95], [-2.88, 7.32, 21.58], [-0.96, 9.13, 22.2], [-2.88, 10.96, 22.8], [-0.96, 6.69, 23.37], [-2.88, 8.5, 24.02], [-0.96, 10.35, 24.64], [-2.88, 12.14, 25.24], [0.96, 3.01, 2.32], [2.89, 1.22, 2.91], [0.96, 5.44, 3.54], [2.88, 3.62, 4.19], [0.96, 1.8, 4.76], [2.88, 6.05, 5.36], [0.97, 4.24, 5.98], [2.89, 2.39, 6.6], [0.97, 0.6, 7.17], [2.91, 4.82, 7.82], [0.96, 3.0, 8.4], [2.88, 1.18, 9.01], [0.98, 5.44, 9.57], [2.89, 3.63, 10.2], [0.96, 1.76, 10.85], [2.87, -0.01, 11.42], [0.96, 4.18, 11.93], [2.88, 2.39, 12.69], [0.94, 0.47, 13.18], [0.96, 3.59, 14.36], [2.87, 5.54, 14.91], [0.96, 1.25, 15.58], [2.88, 3.1, 16.1], [0.96, 4.9, 16.69], [2.89, 0.67, 17.31], [0.96, 2.48, 17.96], [2.88, 4.29, 18.53], [0.96, 0.04, 19.14], [2.89, 1.85, 19.75], [0.96, 3.69, 20.38], [2.88, 5.48, 20.95], [0.96, 1.24, 21.58], [2.88, 3.05, 22.2], [0.96, 4.88, 22.8], [2.88, 0.61, 23.37], [0.96, 2.42, 24.02], [2.88, 4.27, 24.64], [0.96, 6.06, 25.24], [0.96, 9.09, 2.31], [2.88, 7.3, 2.91], [0.96, 11.52, 3.54], [2.87, 9.71, 4.19], [0.96, 7.88, 4.76], [2.88, 12.13, 5.35], [0.95, 10.32, 5.98], [2.88, 8.46, 6.6], [0.96, 6.68, 7.17], [2.87, 10.89, 7.8], [0.95, 9.08, 8.42], [2.91, 7.22, 9.01], [0.92, 11.51, 9.57], [2.88, 9.69, 10.22], [0.96, 7.85, 10.85], [2.91, 6.05, 11.38], [1.0, 10.3, 11.95], [2.87, 8.49, 12.68], [1.04, 6.47, 13.17], [1.04, 9.72, 14.38], [2.89, 11.62, 14.9], [0.97, 7.33, 15.56], [2.9, 9.18, 16.11], [0.96, 10.98, 16.71], [2.88, 6.75, 17.32], [0.95, 8.56, 17.95], [2.88, 10.37, 18.53], [0.96, 6.12, 19.13], [2.88, 7.93, 19.75], [0.96, 9.77, 20.38], [2.89, 11.56, 20.95], [0.96, 7.32, 21.58], [2.88, 9.13, 22.2], [0.96, 10.96, 22.8], [2.88, 6.69, 23.37], [0.96, 8.5, 24.02], [2.88, 10.35, 24.64], [0.96, 12.14, 25.24], [4.81, 9.08, 2.34], [6.73, 7.29, 2.92], [4.8, 11.52, 3.54], [6.74, 9.71, 4.2], [4.8, 7.88, 4.77], [6.73, 12.13, 5.35], [4.8, 10.32, 5.98], [6.73, 8.46, 6.6], [4.79, 6.65, 7.22], [6.73, 10.9, 7.8], [4.8, 9.06, 8.41], [6.7, 7.23, 9.02], [4.8, 11.52, 9.58], [6.73, 9.67, 10.22], [4.8, 7.8, 10.82], [6.7, 6.04, 11.42], [4.8, 10.25, 11.92], [6.72, 8.49, 12.69], [4.8, 6.56, 13.17], [4.81, 9.67, 14.36], [6.74, 11.6, 14.86], [4.8, 7.33, 15.58], [6.73, 9.18, 16.09], [4.81, 10.98, 16.68], [6.73, 6.74, 17.32], [4.81, 8.56, 17.96], [6.73, 10.36, 18.53], [4.8, 6.12, 19.14], [6.73, 7.93, 19.75], [4.8, 9.77, 20.38], [6.73, 11.56, 20.95], [4.8, 7.32, 21.58], [6.73, 9.13, 22.2], [4.81, 10.96, 22.8], [6.73, 6.69, 23.37], [4.81, 8.5, 24.02], [6.73, 10.35, 24.64], [4.81, 12.14, 25.24], [-0.96, 8.4, 13.02]], "top_of_the_easiest_route_A": [[-0.96, 8.61, 0.59], [-2.88, 6.67, 1.09], [-0.96, 10.94, 1.81], [-0.96, 7.9, 25.75], [-2.88, 9.71, 26.47], [-0.96, 11.64, 26.97], [2.88, 2.53, 0.59], [0.96, 0.59, 1.09], [2.88, 4.87, 1.81], [2.88, 1.83, 25.75], [0.96, 3.63, 26.47], [2.88, 5.57, 26.97], [2.88, 8.61, 0.59], [0.96, 6.67, 1.09], [2.88, 10.94, 1.81], [2.88, 7.9, 25.75], [0.96, 9.71, 26.47], [2.88, 11.64, 26.97], [6.73, 8.61, 0.59], [4.81, 6.67, 1.09], [6.73, 10.94, 1.81], [6.73, 7.9, 25.75], [4.81, 9.71, 26.47], [6.73, 11.64, 26.97], [-2.88, 9.1, 2.31], [-0.96, 7.31, 2.91], [-2.89, 11.54, 3.54], [-0.96, 9.73, 4.18], [-2.88, 7.92, 4.75], [-0.96, 12.17, 5.36], [-2.88, 10.36, 5.97], [-0.96, 8.52, 6.6], [-2.88, 6.72, 7.17], [-0.96, 10.97, 7.79], [-2.88, 9.16, 8.43], [-0.96, 7.33, 9.04], [-2.88, 11.59, 9.59], [-0.96, 9.78, 10.27], [-2.85, 7.94, 10.87], [-0.97, 6.12, 11.45], [-3.06, 10.4, 11.95], [-2.9, 6.64, 13.19], [-3.21, 9.47, 14.38], [-2.89, 7.23, 15.62], [-0.96, 9.09, 16.12], [-2.89, 10.89, 16.68], [-0.96, 6.66, 17.33], [-2.88, 8.49, 17.96], [-0.96, 10.32, 18.51], [-2.89, 6.06, 19.16], [-0.96, 7.87, 19.76], [-2.89, 9.72, 20.39], [-0.96, 11.51, 20.96], [-2.88, 7.28, 21.59], [-0.96, 9.1, 22.2], [-2.88, 10.93, 22.81], [-0.96, 6.66, 23.38], [-2.88, 8.48, 24.02], [-0.96, 10.33, 24.65], [-2.88, 12.13, 25.25], [0.96, 3.02, 2.31], [2.89, 1.23, 2.91], [0.96, 5.46, 3.53], [2.88, 3.65, 4.18], [0.96, 1.84, 4.75], [2.88, 6.09, 5.35], [0.96, 4.28, 5.97], [2.89, 2.44, 6.59], [0.98, 0.65, 7.17], [2.88, 4.89, 7.79], [0.94, 3.07, 8.39], [2.89, 1.25, 9.0], [0.95, 5.51, 9.58], [2.84, 3.69, 10.19], [0.93, 1.83, 10.83], [2.92, 0.06, 11.43], [0.94, 4.28, 11.97], [2.86, 2.45, 12.59], [1.04, 0.58, 13.2], [0.96, 3.52, 14.37], [2.87, 5.45, 14.92], [0.97, 1.16, 15.59], [2.8, 3.01, 16.21], [0.94, 4.81, 16.72], [2.87, 0.58, 17.35], [0.93, 2.38, 18.0], [2.88, 4.22, 18.57], [0.95, -0.03, 19.15], [2.88, 1.79, 19.77], [0.97, 3.64, 20.39], [2.88, 5.44, 20.98], [0.96, 1.2, 21.59], [2.89, 3.02, 22.21], [0.96, 4.85, 22.81], [2.88, 0.59, 23.38], [0.96, 2.4, 24.02], [2.88, 4.26, 24.65], [0.96, 6.05, 25.25], [0.96, 9.1, 2.31], [2.88, 7.31, 2.91], [0.96, 11.54, 3.54], [2.88, 9.73, 4.18], [0.96, 7.92, 4.75], [2.88, 12.17, 5.35], [0.96, 10.36, 5.97], [2.87, 8.52, 6.59], [0.96, 6.72, 7.17], [2.88, 10.96, 7.79], [0.95, 9.16, 8.43], [2.87, 7.33, 9.0], [0.95, 11.59, 9.59], [2.92, 9.77, 10.19], [0.92, 7.94, 10.87], [2.84, 6.14, 11.43], [1.14, 10.39, 11.95], [2.9, 8.53, 12.59], [0.97, 6.63, 13.19], [1.28, 9.47, 14.38], [2.89, 11.53, 14.91], [0.96, 7.23, 15.62], [2.96, 9.09, 16.21], [0.96, 10.89, 16.68], [2.89, 6.66, 17.35], [0.95, 8.49, 17.96], [2.88, 10.3, 18.57], [0.96, 6.06, 19.16], [2.88, 7.87, 19.77], [0.96, 9.72, 20.39], [2.88, 11.52, 20.98], [0.96, 7.28, 21.59], [2.88, 9.1, 22.21], [0.96, 10.93, 22.81], [2.88, 6.66, 23.38], [0.96, 8.48, 24.02], [2.88, 10.34, 24.65], [0.96, 12.13, 25.25], [4.81, 9.1, 2.31], [6.73, 7.3, 2.92], [4.81, 11.54, 3.53], [6.73, 9.73, 4.18], [4.8, 7.92, 4.75], [6.73, 12.17, 5.36], [4.8, 10.36, 5.97], [6.73, 8.51, 6.58], [4.79, 6.73, 7.17], [6.73, 10.96, 7.79], [4.82, 9.15, 8.39], [6.73, 7.32, 9.0], [4.81, 11.59, 9.58], [6.73, 9.77, 10.22], [4.83, 7.91, 10.83], [6.72, 6.14, 11.51], [4.82, 10.36, 11.97], [6.72, 8.54, 12.7], [4.72, 6.66, 13.2], [4.81, 9.6, 14.37], [6.72, 11.56, 14.85], [4.79, 7.24, 15.59], [6.72, 9.07, 16.1], [4.82, 10.89, 16.72], [6.73, 6.65, 17.29], [4.84, 8.46, 18.0], [6.73, 10.3, 18.55], [4.81, 6.05, 19.15], [6.73, 7.87, 19.79], [4.79, 9.72, 20.39], [6.73, 11.51, 20.96], [4.8, 7.28, 21.59], [6.73, 9.09, 22.2], [4.8, 10.93, 22.81], [6.73, 6.67, 23.38], [4.8, 8.48, 24.02], [6.73, 10.33, 24.64], [4.81, 12.13, 25.25], [-0.96, 9.82, 13.34]]}, "run_times": ["search for forms and paths on the learned potential PET-MAD, 27 runs (107 to 177 atoms): 2 to 2,701 s each on 8 vCPUs (AMD EPYC, Intel Xeon).", "search for forms and paths on the learned potential PET-MAD, 2 runs (175 to 177 atoms): 3,055 to 9,978 s each on 16 vCPUs (AMD EPYC).", "force constants on the learned potential PET-MAD, from which DFT's optimiser starts, 23 runs (175 to 177 atoms): 45 to 304 s each on 8 vCPUs (AMD EPYC, Intel Xeon).", "r²SCAN relaxations of forms, paths and saddles in the DFT code, 28 runs (175 to 177 atoms): 15 to 183 s each on one H100.", "r²SCAN single point, with a search for lower electronic states, in the DFT code, 24 runs (107 to 177 atoms): 40 to 76 s each on one H100.", "PBEsol stresses of the perfect crystal, for its lattice, in the DFT code (1 atoms): 5 s on 16 vCPUs (AMD EPYC).", "PBEsol single point, with a search for lower electronic states, in the DFT code, 8 runs (175 to 177 atoms): 26 to 33 s each on one H100.", "RPBE stresses of the perfect crystal, for its lattice, in the DFT code (1 atoms): 5 s on 16 vCPUs (AMD EPYC).", "RPBE single point, with a search for lower electronic states, in the DFT code, 8 runs (175 to 177 atoms): 27 to 38 s each on one H100.", "r²SCAN single point, with a search for lower electronic states, in the DFT code, 2 runs (108 to 176 atoms): 49 to 62 s each on one H200.", "PBEsol single point, with a search for lower electronic states, in the DFT code (176 atoms): 26 s on one H200.", "RPBE single point, with a search for lower electronic states, in the DFT code (176 atoms): 26 s on one H200.", "r²SCAN relaxations of forms, paths and saddles in the DFT code, 5 runs (107 to 108 atoms): 326 to 995 s each on 8 vCPUs (AMD EPYC 9755).", "PBEsol single point, with a search for lower electronic states, in the DFT code, 4 runs (107 to 108 atoms): 182 to 271 s each on 8 vCPUs (AMD EPYC, AMD EPYC 9755).", "RPBE single point, with a search for lower electronic states, in the DFT code, 4 runs (107 to 108 atoms): 258 to 428 s each on 8 vCPUs (AMD EPYC, AMD EPYC 9755)."]}